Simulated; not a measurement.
{"formula": "RbNiCoCl6", "space_group": "P312", "property": "band gap", "method": {"name": "HSE06, without phonons or spin–orbit coupling", "program": "dft", "known_error": "In our tests on 44 magnetic insulators of 3d metals, HSE06 missed the measured gap, mostly an edge of absorption, by 0.7 eV on average, and was usually too wide."}, "notes": ["The least direct gap is taken within one spin.", "If this gap lies between the filled and the empty d levels of Co, HSE06 may overstate it, since in pyrite it sets such levels over 1 eV farther apart than GW does (Zhang and Jiang, 2021, Front. Chem. 9, 747972).", "HSE06's band edges were sought on its k-mesh, at points where the ground state's bands lie at or near their edges, and where its own levels pointed to a narrower gap. So a place that symmetry doesn't fix is usually taken from those bands, and is only rough.", "Excitations within a partly filled d shell can absorb light far below this gap.", "Coordinates of k are in the reciprocal axes of the conventional cell.", "The remaining notes are on the crystal's structure and ground state.", "r²SCAN+U+rVV10 can choose the wrong magnetic order, or give one to a crystal that really has none."], "caution": "The crystal's structure or ground state is in some doubt; see the notes after the results.", "values": {"band_gap_eV": 3.25, "gap_type": "between opposite spins", "valence_top_at": "near k = (0, 0, 0.11)", "conduction_bottom_at": "near k = (0.47, −0.14, 0.38)", "least_direct_gap_eV": 3.31, "least_direct_gap_at": "near k = (0.32, 0.32, 0.07)", "sizes_of_the_largest_moments_within_atomic_spheres_μB": {"Ni": 1.69}}, "structure": {"cell": {"a": 6.042, "c": 7.34}, "sites": [["Rb", "1a", 0, 0, 0], ["Ni", "1d", "1/3", "2/3", 0.5], ["Co", "1f", "2/3", "1/3", 0.5], ["Cl", "6l", 0.3712, 0.0152, 0.6789]], "relaxed_in": "r²SCAN+U+rVV10 (U = 2.4 eV on Ni and 2.3 eV on Co)", "starting_structure": "a calculated one from the Alexandria database"}, "ground_state": {"method": "r²SCAN+U+rVV10", "program": "dft", "energy_above_hull_meV_per_atom": 84, "band_gap_eV": 2.18, "magnetic_order": "ferromagnetic", "kind_of_order_is_decided_in_this_method": false}, "notes_on_the_results": {"notes": ["The valence top is in the majority spin, and the conduction bottom in the other.", "The remaining notes are on the crystal's structure and ground state.", "The magnetic order is undecided, since the lowest states are too close to rank with confidence."]}, "run_times": {"this_property": ["HSE06 single point with band energies (9 atoms, 36 k-points, bands at 7 k-points, spin-polarised): 1.8 min on 16 vCPUs (Intel Xeon)."]}}